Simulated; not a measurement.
{"material": "amorphous Sn₇₃Al₂₇ oxide", "nominal_atomic_percent": {"Al": 9.42, "O": 65.1, "Sn": 25.48}, "how_its_cells_were_made": "The learned potential PET-MAD-S 1.6 cooled 6 melts of about 102 atoms (starting temperature 3400 to 3900 K) at 75 to 86 K/ps, with its pressure corrected to DFT's, to 45% of their starting temperature, and then to 300 K in a few ps. VASP, in r²SCAN+rVV10 without spin, then relaxed each glass's atoms and volume at 0 K. Springs kept the hot anions from pairing. So fast a quench leaves more disorder than a real glass has, and the composition may really crystallise or unmix.", "cell": "Number 2 of 6. One cell's values scatter about the glass's.", "atoms_in_the_cell": {"Al": 10, "O": 67, "Sn": 26}, "structure": {"method": "A learned potential's quench, last relaxed in r²SCAN+rVV10 by our DFT code.", "cubic_cell_side_angstrom": 10.668, "positions_angstrom": {"Al": [[0.43, 10.26, 4.8], [0.25, 2.51, 0.14], [1.38, 5.24, 4.54], [3.41, 4.67, 7.77], [6.32, 5.06, 2.28], [2.91, 9.9, 6.63], [5.73, 5.91, 9.82], [4.82, 3.35, 10.65], [1.9, 1.74, 6.6], [4.51, 5.68, 5.06]], "O": [[8.14, 2.89, 7.77], [5.18, 9.52, 8.78], [5.1, 10.3, 3.65], [1.64, 6.06, 2.67], [5.81, 4.79, 0.63], [0.02, 3.19, 1.77], [6.73, 0.25, 0.05], [9.42, 5.12, 7.76], [2.48, 3.25, 7.27], [4.22, 1.65, 9.87], [1.08, 0.86, 0.55], [2.99, 8.28, 7.59], [3.34, 4.23, 1.21], [5.06, 2.33, 1.58], [6.42, 2.77, 9.67], [9.59, 10.26, 5.97], [4.73, 4.71, 6.56], [7.82, 0.3, 8.32], [7.04, 5.14, 8.7], [10.36, 4.54, 3.85], [7.2, 1.05, 5.52], [2.25, 0.44, 7.79], [1.4, 9.22, 5.99], [4.71, 9.63, 6.21], [6.74, 9.18, 1.98], [0.06, 2.08, 7.51], [6.85, 6.72, 2.46], [2.18, 7.06, 10.42], [0.87, 1.29, 5.23], [1.75, 9.55, 3.65], [9.21, 1.88, 10.53], [9.65, 6.83, 2.2], [10.21, 7.65, 7.34], [2.82, 6.03, 5.41], [5.47, 7.17, 5.29], [9.03, 9.46, 1.15], [4.96, 6.84, 8.39], [10.26, 9.88, 9.29], [9.93, 8.9, 3.98], [4.45, 4.45, 9.2], [9.74, 7.22, 10.2], [1.92, 5.69, 8.03], [9.23, 2.62, 5.03], [7.17, 4.1, 5.63], [3.92, 10.27, 1.11], [0.51, 4.53, 6.08], [2.34, 1.64, 2.77], [5.38, 1.82, 7.27], [1.63, 2.78, 9.69], [7.68, 4.06, 2.87], [4.92, 4.9, 3.47], [7.61, 8.07, 7.34], [3.97, 7.49, 2.88], [3.21, 0.82, 5.66], [7.41, 1.13, 2.71], [7.43, 9.05, 4.5], [4.69, 7.04, 0.22], [8.47, 6.45, 5.2], [5.22, 2.42, 4.25], [0.54, 6.85, 4.88], [10.23, 0.6, 3.26], [1.0, 8.84, 1.42], [10.27, 4.01, 9.86], [2.35, 9.57, 9.89], [2.17, 3.7, 4.09], [7.16, 7.26, 9.99], [8.34, 5.04, 0.54]], "Sn": [[1.49, 7.24, 6.65], [3.75, 8.18, 9.53], [8.97, 1.3, 6.79], [9.52, 4.81, 2.09], [0.69, 7.78, 3.1], [0.64, 3.98, 8.09], [9.19, 4.71, 5.71], [8.29, 3.62, 9.72], [5.64, 0.36, 1.79], [8.95, 8.28, 5.74], [8.66, 6.78, 8.56], [7.31, 2.6, 4.2], [5.16, 0.76, 5.39], [2.4, 0.94, 9.66], [5.88, 0.81, 8.97], [8.09, 7.57, 1.06], [8.7, 0.0, 10.16], [6.26, 3.68, 7.42], [5.72, 8.25, 3.5], [3.74, 3.14, 2.93], [8.51, 10.15, 3.07], [0.64, 8.46, 10.19], [0.51, 2.43, 3.64], [2.15, 10.49, 1.97], [3.25, 6.26, 1.43], [5.64, 8.16, 7.11]]}}, "density": {"method": "The volume that VASP's r²SCAN+rVV10 gave after the learned potential's quench.", "known_error": "It was 4% from the measured density (root mean square) in 45 oxide glasses and dense films.", "g_per_cm3": 6.06}, "thermal_conductivity": {"method": "Calculated by the harmonic theory of Allen and Feldman, in r²SCAN+rVV10 without spin, by our plane-wave PAW DFT code. That relaxed the cell's atoms again at its volume, to 0.003 eV/Å, and found its force constants by perturbation theory, at 500 eV and Γ. They were interpolated to 4×4×4 wavevectors, with the long-ranged forces of the Born charges. A mode's diffusivity sums its couplings to the others by the heat flux, and we gave that sum's delta function a Gaussian's standard deviation of 1.2 meV, which is four spacings of the lower half of the modes. The modes have Bose–Einstein statistics, and the structure is frozen at every temperature. Anharmonicity, the long free paths of sound waves, any electrons' heat and a film's interfaces are left out.", "known_error": "It usually reads low, and it failed its check on films. For about 55 bulk oxide glasses at room temperature, it gave a median 0.8 of the measured value, and 0.65 to 1.1 for eight in ten. About a quarter of those were measured as diffusivities, which we multiplied by our own heat capacities. For 19 oxide and nitride films the median was 0.8 too, but that range was 0.5 to 1.6, and it predicted the changes between one laboratory's films no better than assuming none. In–Zn and In–Ga–Zn oxides read 0.45 to 0.75, and no oxide of Hf or Zr could be checked. Other temperatures are nearly unchecked, and the cold values can be much lower still, as Si₃N₄'s was at 100 K.", "at_300_k_w_per_m_k": 0.906, "along_x_y_and_z_at_300_k_w_per_m_k": [0.864, 0.928, 0.926], "by_temperature_w_per_m_k": {"100 K": 0.429, "150 K": 0.606, "200 K": 0.739, "250 K": 0.836, "300 K": 0.906, "400 K": 0.994, "500 K": 1.04, "600 K": 1.07}}, "dielectric_response": {"method": "Perturbation theory in r²SCAN+rVV10 by our DFT code, on a shifted 2×2×2 mesh, with the ions' part from the harmonic modes at Γ. One soft mode can dominate that part in a cell.", "known_error": "These weren't themselves checked against measurements. In 356 oxide cells both constants were a median 2% above those of a method in VASP, whose static constant erred by about 25% against measured oxides. That one was 1.6 to 1.8 times too high for five of nine films with much La or Zr, and only 0.4 to 0.6 of the four highest measured constants, those of Nb₂O₅, SrTa₂O₆, LaLuO₃ and a bismuth borate.", "electronic_dielectric_constant": 4.07, "static_dielectric_constant": 13.5, "mean_born_charges_e": {"Al": 3.03, "O": -2.05, "Sn": 4.11}}, "run_times": ["r²SCAN+rVV10 relaxation, perturbation theory with a field and Allen–Feldman sums in our DFT code (103 atoms): 530 s on 16 vCPUs (AMD EPYC)."]}